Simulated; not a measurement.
{"material": "amorphous Ho₀.₈Mg₀.₂O₁.₄ on InGaP₂", "family": "amorphous insulators on silicon, germanium and other cubic channels", "design": {"channel": "InGaP2", "host": "Ho", "guest": "Mg", "share": 0.2, "nitrogen": 0}, "what": "one periodic stack of amorphous Ho₀.₈Mg₀.₂O₁.₄ and InGaP₂(001), with two interfaces", "formula": "Ga24Ho44In24Mg11O89P40", "method": "A stack is periodic, with two abrupt interfaces on InGaP₂(001), and has no native oxide, interlayer, hydrogen or fixed charge. Both of the channel's faces end in Ga and In. The insulator has just enough extra anions to take the electrons of the faces' cut bonds. The channel is an unstrained, ordered cell of eight atoms, and not a random alloy. The insulator was melted and quenched between the faces by the learned potential PET-MAD, with every mass set to 25 u, under restraints that keep the channel whole, its back bonds free of anions, the anions apart and the film unpolarised. Then r²SCAN relaxed it for up to about eight steps at one k-point, with the channel's inner planes held, and lined up the two sides by the potentials at their atoms. The insulator's edges are medians over 6 cells of the glass alone, which PET-MAD quenched and r²SCAN relaxed. They are from PBE0 with 1/ε∞ of exact exchange, in one snapshot of PET-MAD's zero-point and 300 K vibrations. The channel's edges are HSE06's at r²SCAN's lattice, with the valence edge raised as spin–orbit coupling raises r²SCAN's. The code is our DFT code, but for the channel's lattice and spin–orbit shift and the glass's ε∞, which are VASP's.", "check_against_measurements": {"summary": "This method failed its check, against internal photoemission from one group on 12 channels and photoemission from seven groups on silicon. Between channels, a change in the insulator's conduction edge over the channel's valence edge was 0.68 eV off (root mean square), where 0.5 was allowed and predicting no change gives 0.70. A change of insulator was 0.69 eV off for electrons, against 0.64, and 0.87 for holes, against 0.92. Without silica, both were about twice as far off as predicting no change. Against internal photoemission, the conduction edges of insulators other than silica lay 0.5 eV too low on silicon, on average, and 0.5 eV too high on germanium. Barriers for holes were 0.7 eV too high on average, and Al₂O₃'s and HfO₂'s on silicon 0.9 to 2.3 eV too high. Nine of the alloy channels weren't compared, SiGe among them. The channel's gap, which the barrier for electrons subtracts, is unchecked, as are the density, the permittivity and the bonds.", "properties": {}}, "known_limit": "Where our DFT code holds a lanthanide's 4f shell in the core, it uses pslibrary's PAW files with an added f projector. That projector was set by agreement with VASP, so a repeat in VASP isn't wholly independent.", "caveats": ["The potential feels no long-range field, and it sets where the ions near the interface end up, and so the interface's dipole. Melting eight pairs again in r²SCAN moved their mean barriers by up to 0.7 eV, and the standard errors leave that out.", "A stack has a gap if r²SCAN gives it over 0.3 eV at its one k-point. The others are averaged in, and the mean is unsound if they are the majority.", "The learned potential treated Ho as Y. DFT has Ho with its 4f shell in the core, so the edges leave out any 4f levels.", "By our own rule, a cell is partly crystallised if its cations' strongest Bragg peak is over half a perfect crystal's. Glassy ones have 0.15 to 0.4 of it, and some lie between.", "The hybrid's gaps of these glasses can miss those of real films by about 2 eV either way. Silica's is 9.9 eV against a measured 8.9 (Afanas'ev and Stesmans, 2000)."], "this_stack": {"electron_barrier_ev": 1.853, "hole_barrier_ev": 1.944, "r2scan_gap_at_one_k_point_ev": 2.06}, "mean_of_all_stacks": {"electron_barrier_ev": 1.529, "hole_barrier_ev": 2.268, "percent_with_a_gap": 100.0}, "partly_crystallised": false, "strongest_bragg_peak_of_the_cations": 0.299, "mean_atom_of_the_channel_faces": {"bonds_to_insulator_anions": 2.125, "bonds_to_insulator_cations": 0.188, "bonds_along_the_face": 0.0, "share_with_under_four_bonds": 0.0}, "largest_force_left_ev_angstrom": 0.502, "quench_ps": 13.8, "structure_from_learned_potential": {"lattice_angstrom": [[11.355, 0.0, 0.0], [0.0, 11.355, 0.0], [0.0, 0.0, 32.408]], "sites_fractional": [["Ga", 0.0219, 0.0155, 0.4423], ["In", 0.2138, 0.2511, 0.4376], ["Ga", 0.996, 0.5335, 0.4416], ["In", 0.2496, 0.7459, 0.45], ["Ga", 0.4944, 0.0395, 0.4345], ["In", 0.7508, 0.2216, 0.4443], ["Ga", 0.5293, 0.523, 0.4134], ["In", 0.7095, 0.7421, 0.4425], ["P", 0.0967, 0.3886, 0.3938], ["P", 0.3715, 0.1487, 0.3931], ["P", 0.125, 0.875, 0.3987], ["P", 0.3773, 0.6375, 0.391], ["P", 0.6292, 0.3591, 0.3934], ["P", 0.8937, 0.1235, 0.3954], ["P", 0.6028, 0.8865, 0.3961], ["P", 0.8704, 0.642, 0.3987], ["Ga", 0.9982, 0.2524, 0.35], ["In", 0.2499, 0.0, 0.3515], ["Ga", 0.0031, 0.7567, 0.3531], ["In", 0.2462, 0.4974, 0.3501], ["Ga", 0.5006, 0.2521, 0.3487], ["In", 0.7524, 0.9994, 0.3517], ["Ga", 0.4999, 0.7562, 0.3489], ["In", 0.7572, 0.5027, 0.3505], ["P", 0.1144, 0.125, 0.3066], ["P", 0.3856, 0.375, 0.3066], ["P", 0.1144, 0.625, 0.3066], ["P", 0.3856, 0.875, 0.3066], ["P", 0.6144, 0.125, 0.3066], ["P", 0.8856, 0.375, 0.3066], ["P", 0.6144, 0.625, 0.3066], ["P", 0.8856, 0.875, 0.3066], ["Ga", 0.0, 0.0, 0.2628], ["In", 0.25, 0.25, 0.2628], ["Ga", 0.0, 0.5, 0.2628], ["In", 0.25, 0.75, 0.2628], ["Ga", 0.5, 0.0, 0.2628], ["In", 0.75, 0.25, 0.2628], ["Ga", 0.5, 0.5, 0.2628], ["In", 0.75, 0.75, 0.2628], ["P", 0.1144, 0.375, 0.219], ["P", 0.3856, 0.125, 0.219], ["P", 0.1144, 0.875, 0.219], ["P", 0.3856, 0.625, 0.219], ["P", 0.6144, 0.375, 0.219], ["P", 0.8856, 0.125, 0.219], ["P", 0.6144, 0.875, 0.219], ["P", 0.8856, 0.625, 0.219], ["Ga", 0.0, 0.25, 0.1752], ["In", 0.25, 0.0, 0.1752], ["Ga", 0.0, 0.75, 0.1752], ["In", 0.25, 0.5, 0.1752], ["Ga", 0.5, 0.25, 0.1752], ["In", 0.75, 0.0, 0.1752], ["Ga", 0.5, 0.75, 0.1752], ["In", 0.75, 0.5, 0.1752], ["P", 0.1144, 0.125, 0.1314], ["P", 0.3856, 0.375, 0.1314], ["P", 0.1144, 0.625, 0.1314], ["P", 0.3856, 0.875, 0.1314], ["P", 0.6144, 0.125, 0.1314], ["P", 0.8856, 0.375, 0.1314], ["P", 0.6144, 0.625, 0.1314], ["P", 0.8856, 0.875, 0.1314], ["Ga", 0.9985, 0.9962, 0.088], ["In", 0.2518, 0.2498, 0.0866], ["Ga", 0.0081, 0.4934, 0.0874], ["In", 0.2588, 0.7418, 0.0867], ["Ga", 0.4984, 0.9999, 0.0889], ["In", 0.7598, 0.2374, 0.0882], ["Ga", 0.5017, 0.4993, 0.0877], ["In", 0.7575, 0.7454, 0.086], ["P", 0.1305, 0.3828, 0.0415], ["P", 0.3815, 0.1167, 0.0414], ["P", 0.1162, 0.8706, 0.0457], ["P", 0.3916, 0.6155, 0.0405], ["P", 0.6126, 0.3601, 0.0474], ["P", 0.8903, 0.1139, 0.0387], ["P", 0.6248, 0.89, 0.0476], ["P", 0.889, 0.607, 0.0412], ["Ga", 0.0173, 0.2513, 0.002], ["In", 0.2271, 0.0124, 0.9983], ["Ga", 0.0325, 0.7198, 0.0038], ["In", 0.2705, 0.4864, 0.9859], ["Ga", 0.4996, 0.2444, 0.0007], ["In", 0.7098, 0.035, 0.9949], ["Ga", 0.515, 0.7573, 0.0089], ["In", 0.7759, 0.4366, 0.0053], ["Ho", 0.5122, 0.4553, 0.9214], ["O", 0.2386, 0.9915, 0.5868], ["O", 0.1368, 0.4819, 0.6463], ["O", 0.5987, 0.1592, 0.9653], ["O", 0.2168, 0.8384, 0.5069], ["Ho", 0.1009, 0.5565, 0.9086], ["O", 0.9957, 0.4542, 0.49], ["O", 0.4817, 0.0947, 0.64], ["O", 0.7775, 0.9316, 0.7323], ["O", 0.6029, 0.5893, 0.4579], ["Mg", 0.5042, 0.5592, 0.7366], ["Ho", 0.6683, 0.5942, 0.8363], ["Ho", 0.1978, 0.8625, 0.6329], ["O", 0.0598, 0.7426, 0.749], ["O", 0.4575, 0.2842, 0.8904], ["O", 0.3295, 0.7134, 0.6251], ["O", 0.6257, 0.1366, 0.7063], ["O", 0.8989, 0.3304, 0.9741], ["Ho", 0.4506, 0.0218, 0.7047], ["O", 0.4542, 0.8486, 0.5661], ["Ho", 0.6325, 0.1532, 0.8876], ["O", 0.358, 0.1871, 0.7097], ["O", 0.9178, 0.5475, 0.9092], ["O", 0.2433, 0.6305, 0.7045], ["O", 0.703, 0.4731, 0.9474], ["O", 0.4159, 0.9672, 0.4775], ["O", 0.4235, 0.4305, 0.7069], ["Ho", 0.8446, 0.368, 0.9074], ["O", 0.1658, 0.2522, 0.5713], ["O", 0.939, 0.9518, 0.4847], ["Ho", 0.3138, 0.1524, 0.6128], ["Mg", 0.5445, 0.2032, 0.522], ["O", 0.6221, 0.7051, 0.9702], ["O", 0.6567, 0.7791, 0.8094], ["Ho", 0.5578, 0.9179, 0.5198], ["O", 0.3859, 0.3569, 0.6161], ["Mg", 0.1878, 0.1169, 0.7094], ["O", 0.4016, 0.3447, 0.9708], ["O", 0.2842, 0.8008, 0.8125], ["Mg", 0.7908, 0.3469, 0.818], ["O", 0.4878, 0.5348, 0.8585], ["Ho", 0.9642, 0.9338, 0.7539], ["O", 0.2261, 0.357, 0.4879], ["O", 0.27, 0.9358, 0.7015], ["O", 0.6434, 0.067, 0.5485], ["Ho", 0.0079, 0.2981, 0.5299], ["Ho", 0.5371, 0.2845, 0.6734], ["Mg", 0.176, 0.5222, 0.4958], ["Ho", 0.8382, 0.0561, 0.5365], ["O", 0.95, 0.9341, 0.5703], ["O", 0.7141, 0.7273, 0.889], ["O", 0.1121, 0.1486, 0.9699], ["Ho", 0.3235, 0.6379, 0.8505], ["O", 0.5232, 0.6136, 0.553], ["Ho", 0.5505, 0.4434, 0.5885], ["O", 0.6253, 0.2075, 0.8219], ["O", 0.4552, 0.718, 0.7577], ["Ho", 0.3104, 0.352, 0.547], ["O", 0.7323, 0.4986, 0.5929], ["O", 0.6908, 0.404, 0.8667], ["Ho", 0.971, 0.2742, 0.7257], ["O", 0.8202, 0.1772, 0.8927], ["Ho", 0.1109, 0.8648, 0.8453], ["O", 0.804, 0.2796, 0.7615], ["Ho", 0.7584, 0.4685, 0.7383], ["Mg", 0.092, 0.321, 0.6249], ["O", 0.0218, 0.8953, 0.6558], ["Ho", 0.9706, 0.9667, 0.9471], ["Mg", 0.7038, 0.5775, 0.6513], ["O", 0.1302, 0.7526, 0.5811], ["O", 0.631, 0.2689, 0.6091], ["O", 0.9635, 0.486, 0.7378], ["O", 0.8206, 0.5282, 0.804], ["Ho", 0.5176, 0.7655, 0.6249], ["O", 0.8352, 0.0265, 0.8088], ["Ho", 0.1534, 0.3386, 0.8175], ["Ho", 0.26, 0.2427, 0.9202], ["O", 0.531, 0.9742, 0.767], ["O", 0.9712, 0.9583, 0.8833], ["O", 0.847, 0.2194, 0.4974], ["Ho", 0.8823, 0.8154, 0.6179], ["Mg", 0.3154, 0.3287, 0.7395], ["O", 0.1734, 0.9246, 0.9455], ["Ho", 0.795, 0.8782, 0.8507], ["O", 0.6011, 0.9694, 0.8677], ["O", 0.7799, 0.013, 0.6314], ["Ho", 0.2651, 0.0261, 0.5203], ["O", 0.0938, 0.6507, 0.4651], ["Ho", 0.33, 0.5293, 0.6548], ["O", 0.0774, 0.0055, 0.803], ["Ho", 0.2673, 0.7778, 0.7434], ["Mg", 0.6311, 0.0962, 0.6078], ["Ho", 0.5029, 0.3577, 0.825], ["O", 0.2147, 0.5272, 0.5558], ["O", 0.3495, 0.5712, 0.9303], ["O", 0.9399, 0.7847, 0.963], ["O", 0.1636, 0.2058, 0.8659], ["Ho", 0.9691, 0.1271, 0.8468], ["O", 0.3335, 0.3726, 0.7979], ["Mg", 0.7054, 0.9943, 0.6828], ["Ho", 0.6348, 0.7965, 0.7396], ["O", 0.1489, 0.6425, 0.9737], ["Ho", 0.2892, 0.7658, 0.9401], ["O", 0.5699, 0.8766, 0.68], ["O", 0.387, 0.1616, 0.5433], ["O", 0.4336, 0.8563, 0.9718], ["O", 0.1794, 0.7218, 0.8869], ["Ho", 0.991, 0.607, 0.7974], ["O", 0.7011, 0.7977, 0.5029], ["O", 0.1567, 0.1645, 0.6513], ["O", 0.5027, 0.3784, 0.5239], ["O", 0.525, 0.5738, 0.641], ["O", 0.172, 0.3968, 0.9355], ["O", 0.9529, 0.3226, 0.8395], ["O", 0.973, 0.4034, 0.5831], ["Ho", 0.6932, 0.1055, 0.7701], ["O", 0.7552, 0.9474, 0.9412], ["O", 0.6003, 0.1293, 0.4663], ["O", 0.4269, 0.7837, 0.8834], ["Ho", 0.0435, 0.5754, 0.5915], ["O", 0.9475, 0.2746, 0.6602], ["O", 0.9473, 0.7761, 0.8255], ["O", 0.3332, 0.6175, 0.4895], ["O", 0.0067, 0.0844, 0.7153], ["Ho", 0.9757, 0.0817, 0.6381], ["Ho", 0.7237, 0.6504, 0.5511], ["O", 0.9282, 0.6405, 0.6463], ["O", 0.7038, 0.7398, 0.6094], ["O", 0.5982, 0.4764, 0.7801], ["Ho", 0.7948, 0.6615, 0.9436], ["Ho", 0.4843, 0.8701, 0.8207], ["O", 0.1483, 0.276, 0.7512], ["Ho", 0.5771, 0.8441, 0.922], ["O", 0.9073, 0.181, 0.5797], ["O", 0.6743, 0.627, 0.7122], ["Ho", 0.0527, 0.6011, 0.6949], ["Mg", 0.486, 0.5433, 0.5007], ["O", 0.7097, 0.4043, 0.6758], ["O", 0.1355, 0.1095, 0.471], ["Ho", 0.8143, 0.335, 0.6166], ["Ho", 0.0238, 0.8126, 0.5249], ["O", 0.1416, 0.531, 0.8373], ["Ho", 0.3108, 0.7089, 0.5534], ["O", 0.9093, 0.6883, 0.5566]]}, "structure_after_r2scan": {"lattice_angstrom": [[11.355, 0.0, 0.0], [0.0, 11.355, 0.0], [0.0, 0.0, 32.408]], "sites_fractional": [["Ga", 0.0267, 0.0195, 0.4446], ["In", 0.2252, 0.2556, 0.4391], ["Ga", 0.0098, 0.5259, 0.4415], ["In", 0.2553, 0.7499, 0.4517], ["Ga", 0.4967, 0.0343, 0.4357], ["In", 0.7508, 0.2185, 0.4466], ["Ga", 0.5283, 0.5205, 0.415], ["In", 0.7136, 0.736, 0.4452], ["P", 0.103, 0.3843, 0.3932], ["P", 0.3753, 0.1451, 0.3935], ["P", 0.1256, 0.8755, 0.4003], ["P", 0.3797, 0.6392, 0.3918], ["P", 0.6289, 0.3572, 0.3944], ["P", 0.8956, 0.1252, 0.397], ["P", 0.6069, 0.8822, 0.3975], ["P", 0.8757, 0.6375, 0.4005], ["Ga", 0.9989, 0.2521, 0.3504], ["In", 0.2496, 0.9997, 0.3523], ["Ga", 0.0034, 0.7565, 0.3544], ["In", 0.2493, 0.4999, 0.3505], ["Ga", 0.5011, 0.2515, 0.3491], ["In", 0.7538, 0.9998, 0.353], ["Ga", 0.5016, 0.7566, 0.3495], ["In", 0.7572, 0.5028, 0.3519], ["P", 0.1144, 0.125, 0.3066], ["P", 0.3856, 0.375, 0.3066], ["P", 0.1144, 0.625, 0.3066], ["P", 0.3856, 0.875, 0.3066], ["P", 0.6144, 0.125, 0.3066], ["P", 0.8856, 0.375, 0.3066], ["P", 0.6144, 0.625, 0.3066], ["P", 0.8856, 0.875, 0.3066], ["Ga", 0.0, 0.0, 0.2628], ["In", 0.25, 0.25, 0.2628], ["Ga", 0.0, 0.5, 0.2628], ["In", 0.25, 0.75, 0.2628], ["Ga", 0.5, 0.0, 0.2628], ["In", 0.75, 0.25, 0.2628], ["Ga", 0.5, 0.5, 0.2628], ["In", 0.75, 0.75, 0.2628], ["P", 0.1144, 0.375, 0.219], ["P", 0.3856, 0.125, 0.219], ["P", 0.1144, 0.875, 0.219], ["P", 0.3856, 0.625, 0.219], ["P", 0.6144, 0.375, 0.219], ["P", 0.8856, 0.125, 0.219], ["P", 0.6144, 0.875, 0.219], ["P", 0.8856, 0.625, 0.219], ["Ga", 0.0, 0.25, 0.1752], ["In", 0.25, 0.0, 0.1752], ["Ga", 0.0, 0.75, 0.1752], ["In", 0.25, 0.5, 0.1752], ["Ga", 0.5, 0.25, 0.1752], ["In", 0.75, 0.0, 0.1752], ["Ga", 0.5, 0.75, 0.1752], ["In", 0.75, 0.5, 0.1752], ["P", 0.1144, 0.125, 0.1314], ["P", 0.3856, 0.375, 0.1314], ["P", 0.1144, 0.625, 0.1314], ["P", 0.3856, 0.875, 0.1314], ["P", 0.6144, 0.125, 0.1314], ["P", 0.8856, 0.375, 0.1314], ["P", 0.6144, 0.625, 0.1314], ["P", 0.8856, 0.875, 0.1314], ["Ga", 0.9973, 0.9964, 0.0876], ["In", 0.2503, 0.2515, 0.0855], ["Ga", 0.0061, 0.4956, 0.0871], ["In", 0.2578, 0.7423, 0.086], ["Ga", 0.497, 0.003, 0.0879], ["In", 0.7571, 0.2391, 0.0884], ["Ga", 0.4984, 0.5012, 0.0873], ["In", 0.752, 0.7516, 0.0853], ["P", 0.1253, 0.384, 0.0405], ["P", 0.379, 0.1176, 0.0395], ["P", 0.1136, 0.8705, 0.0454], ["P", 0.3898, 0.6174, 0.0389], ["P", 0.6049, 0.3574, 0.0485], ["P", 0.8869, 0.1163, 0.0403], ["P", 0.6244, 0.8993, 0.0448], ["P", 0.8863, 0.6128, 0.0419], ["Ga", 0.0091, 0.2511, 0.0014], ["In", 0.22, 0.0132, 0.9978], ["Ga", 0.0245, 0.7269, 0.0017], ["In", 0.2619, 0.4875, 0.9841], ["Ga", 0.4974, 0.2462, 0.9981], ["In", 0.7167, 0.0448, 0.9907], ["Ga", 0.5082, 0.7673, 0.0077], ["In", 0.7674, 0.4448, 0.0096], ["Ho", 0.4976, 0.4502, 0.9194], ["O", 0.2481, 0.9829, 0.5861], ["O", 0.1474, 0.4717, 0.6457], ["O", 0.6033, 0.1703, 0.9621], ["O", 0.2157, 0.8397, 0.5084], ["Ho", 0.0873, 0.5515, 0.9078], ["O", 0.0206, 0.4393, 0.4888], ["O", 0.483, 0.0826, 0.6393], ["O", 0.7881, 0.9202, 0.7336], ["O", 0.6056, 0.5855, 0.4585], ["Mg", 0.5003, 0.5498, 0.7394], ["Ho", 0.665, 0.5777, 0.8377], ["Ho", 0.1985, 0.8613, 0.6339], ["O", 0.07, 0.7226, 0.7497], ["O", 0.4119, 0.3009, 0.8878], ["O", 0.3294, 0.7111, 0.6276], ["O", 0.6217, 0.1221, 0.707], ["O", 0.8816, 0.3284, 0.9769], ["Ho", 0.4493, 0.0098, 0.7042], ["O", 0.4659, 0.8399, 0.5673], ["Ho", 0.6699, 0.1232, 0.882], ["O", 0.3615, 0.1798, 0.7067], ["O", 0.9027, 0.5396, 0.9099], ["O", 0.2561, 0.5961, 0.7099], ["O", 0.6879, 0.4871, 0.9532], ["O", 0.4178, 0.9616, 0.4789], ["O", 0.4388, 0.4202, 0.7045], ["Ho", 0.8109, 0.3771, 0.9149], ["O", 0.166, 0.2507, 0.5671], ["O", 0.9485, 0.9583, 0.4888], ["Ho", 0.3215, 0.1452, 0.6111], ["Mg", 0.5497, 0.1986, 0.5236], ["O", 0.6255, 0.727, 0.9708], ["O", 0.6544, 0.7605, 0.8083], ["Ho", 0.5624, 0.9114, 0.5202], ["O", 0.3909, 0.3488, 0.6153], ["Mg", 0.1875, 0.1392, 0.7063], ["O", 0.395, 0.346, 0.9704], ["O", 0.2796, 0.7792, 0.8098], ["Mg", 0.8084, 0.3096, 0.8196], ["O", 0.4808, 0.5381, 0.8573], ["Ho", 0.9828, 0.9117, 0.7336], ["O", 0.2752, 0.3726, 0.4828], ["O", 0.278, 0.9092, 0.6987], ["O", 0.6485, 0.0574, 0.5495], ["Ho", 0.0014, 0.2973, 0.5335], ["Ho", 0.5403, 0.2702, 0.6733], ["Mg", 0.194, 0.5221, 0.4955], ["Ho", 0.8421, 0.054, 0.5399], ["O", 0.9564, 0.9331, 0.5745], ["O", 0.7049, 0.7236, 0.8897], ["O", 0.0992, 0.145, 0.969], ["Ho", 0.3119, 0.6246, 0.8515], ["O", 0.5356, 0.6066, 0.5556], ["Ho", 0.5564, 0.4352, 0.5896], ["O", 0.6152, 0.1987, 0.8236], ["O", 0.4595, 0.7135, 0.7578], ["Ho", 0.3165, 0.3484, 0.547], ["O", 0.7363, 0.4948, 0.5974], ["O", 0.6549, 0.4002, 0.8759], ["Ho", 0.9675, 0.2669, 0.7331], ["O", 0.8372, 0.2222, 0.8753], ["Ho", 0.0928, 0.8318, 0.8329], ["O", 0.7831, 0.2626, 0.7603], ["Ho", 0.7471, 0.4483, 0.7416], ["Mg", 0.0936, 0.3154, 0.6248], ["O", 0.0214, 0.8978, 0.6624], ["Ho", 0.9787, 0.966, 0.9395], ["Mg", 0.6917, 0.5645, 0.6558], ["O", 0.1361, 0.7522, 0.5817], ["O", 0.6372, 0.2598, 0.61], ["O", 0.9474, 0.4765, 0.738], ["O", 0.8184, 0.4878, 0.812], ["Ho", 0.5197, 0.76, 0.6265], ["O", 0.8016, 0.0337, 0.8219], ["Ho", 0.1655, 0.3257, 0.8138], ["Ho", 0.2469, 0.2443, 0.9183], ["O", 0.5285, 0.9606, 0.7665], ["O", 0.9796, 0.9397, 0.8762], ["O", 0.8428, 0.2168, 0.5007], ["Ho", 0.8895, 0.8104, 0.6208], ["Mg", 0.3256, 0.3277, 0.7363], ["O", 0.1715, 0.9261, 0.9446], ["Ho", 0.7893, 0.8576, 0.8464], ["O", 0.5951, 0.9496, 0.8656], ["O", 0.7839, 0.0066, 0.6333], ["Ho", 0.267, 0.0255, 0.5199], ["O", 0.1051, 0.6437, 0.4641], ["Ho", 0.3382, 0.52, 0.6546], ["O", 0.0528, 0.9775, 0.7932], ["Ho", 0.2727, 0.7568, 0.7417], ["Mg", 0.6348, 0.0866, 0.6088], ["Ho", 0.4989, 0.3503, 0.8281], ["O", 0.2265, 0.5264, 0.5565], ["O", 0.3339, 0.569, 0.9268], ["O", 0.9285, 0.7931, 0.9616], ["O", 0.1534, 0.198, 0.8639], ["Ho", 0.9788, 0.1083, 0.8382], ["O", 0.3415, 0.372, 0.7938], ["Mg", 0.7078, 0.9851, 0.6847], ["Ho", 0.6382, 0.7855, 0.7395], ["O", 0.137, 0.6456, 0.971], ["Ho", 0.2747, 0.7642, 0.9365], ["O", 0.5734, 0.8673, 0.6813], ["O", 0.3903, 0.1577, 0.5437], ["O", 0.4208, 0.8521, 0.9687], ["O", 0.164, 0.7158, 0.884], ["Ho", 0.9803, 0.5729, 0.7979], ["O", 0.7064, 0.7907, 0.5058], ["O", 0.1599, 0.1567, 0.6468], ["O", 0.5122, 0.3734, 0.5267], ["O", 0.524, 0.5702, 0.6406], ["O", 0.1567, 0.3954, 0.9365], ["O", 0.9803, 0.2796, 0.8057], ["O", 0.9729, 0.4054, 0.5854], ["Ho", 0.6825, 0.0946, 0.7722], ["O", 0.773, 0.9963, 0.932], ["O", 0.601, 0.125, 0.4676], ["O", 0.412, 0.7761, 0.882], ["Ho", 0.0573, 0.5735, 0.5937], ["O", 0.9519, 0.2745, 0.6637], ["O", 0.9286, 0.7376, 0.8248], ["O", 0.3452, 0.6303, 0.492], ["O", 0.0139, 0.0881, 0.713], ["Ho", 0.975, 0.0837, 0.641], ["Ho", 0.7284, 0.6481, 0.5571], ["O", 0.9695, 0.6518, 0.6488], ["O", 0.7111, 0.7339, 0.6151], ["O", 0.5942, 0.4723, 0.7833], ["Ho", 0.7863, 0.664, 0.9443], ["Ho", 0.4787, 0.8471, 0.8172], ["O", 0.1586, 0.2807, 0.7443], ["Ho", 0.5587, 0.8339, 0.9177], ["O", 0.9078, 0.1807, 0.5827], ["O", 0.6727, 0.6142, 0.715], ["Ho", 0.066, 0.5738, 0.6977], ["Mg", 0.4926, 0.541, 0.503], ["O", 0.7054, 0.3928, 0.6777], ["O", 0.1437, 0.1136, 0.4715], ["Ho", 0.8168, 0.332, 0.6207], ["Ho", 0.027, 0.8141, 0.5289], ["O", 0.1306, 0.5098, 0.8386], ["Ho", 0.3144, 0.7125, 0.5552], ["O", 0.9157, 0.6873, 0.5611]]}, "definitions": "The barrier for holes is the channel's valence edge less the insulator's, and that for electrons is the insulator's conduction edge less the channel's. By our own rule, the glass's valence edge passes over one filled level for every 20 anions, which in oxides usually puts it 0.2 to 0.7 eV under the highest, and with nitrogen can put it further. Its conduction edge passes over up to as many empty levels that are spread over fewer than ten atoms.", "run_times": ["r²SCAN and HSE06 on the channel's crystal in our DFT code (8 atoms): 85 s on 16 vCPUs (Intel Xeon).", "melt, quench and vibrations of the glass with PET-MAD, 6 runs (96 atoms): 2,097 to 2,269 s each on 4 vCPUs (AMD EPYC).", "r²SCAN relaxation of the glass in our DFT code, 6 runs (96 atoms): 159 to 486 s each on 16 vCPUs (AMD EPYC, Intel Xeon).", "levels of the glass in our DFT code, once with HSE06 and twice with dielectric-dependent PBE0, 6 runs (96 atoms): 196 to 434 s each on 16 vCPUs (AMD EPYC, Intel Xeon).", "melt and quench of the insulator on the channel with PET-MAD, 10 runs (232 atoms): 921 to 1,256 s each on 16 vCPUs (AMD EPYC).", "r²SCAN relaxation of the stack in our DFT code, 10 runs (232 atoms): 219 to 548 s each on 16 vCPUs (AMD EPYC, Intel Xeon)."]}